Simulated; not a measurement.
{"formula": "CoCrO4", "space_group": "Cmcm", "property": "surface energy and band edges", "of": {"face": "(0 1 1)", "termination": "4 O, with Cr at 0.54 Å beneath it as cut"}, "method": {"name": "r²SCAN+U (U = 2.3 eV on Co and 1 eV on Cr) on a slab", "program": "dft", "known_error": "Magnets with a gap are untested, and on ten faces of other crystals ionisation energies were on average 0.8 eV too low in r²SCAN and 0.4 eV off in HSE06, and up to 1.7 and 1.1 too low. No slab in those tests had a U."}, "notes": ["The slab was started in the crystal's magnetic order, and no other was tried at the face.", "The band edges are the crystal's own, and leave out the face's states in the gap.", "The moments are sizes, for each element's outermost atoms, however deep those lie. Each is within a sphere whose radius is about 0.4 of its atom's shortest bond, so a change in that bond at the face changes the value by that alone.", "The cut breaks 10.5 Co–O (2.04 to 2.09 Å) bonds per nm², for the two new faces together.", "The slab is bare and stoichiometric. A learned potential (PET-OMat) chose its cut and starting positions, from which r²SCAN+U relaxed it, with its middle held. A reconstruction may have been missed.", "The remaining notes are on the crystal's structure and ground state.", "In our tests on oxides, the gap in r²SCAN with a U missed measured ones by 0.5 eV on average, and was about as often too wide as too narrow.", "r²SCAN+U can choose the wrong magnetic order, or give one to a crystal that really has none."], "caution": "Some of these results are doubtful; see the notes after them.", "structure": {"cell": {"a": 5.504, "b": 8.242, "c": 6.291}, "sites": [["Co", "4a", 0, 0, 0], ["Cr", "4c", 0, 0.359, 0.25], ["O", "8f", 0, 0.2455, 0.0418], ["O", "8g", 0.2527, 0.4753, 0.25]], "relaxed_in": "r²SCAN+U (U = 2.3 eV on Co and 1 eV on Cr)", "starting_structure": "a measured one from the Crystallography Open Database", "slab": {"atoms": 168, "thickness_A": 17.5, "surface_cell": {"a": 11.01, "b": 11.74, "gamma": 118.0}}}, "values": {"surface_energy_J_per_m2": 0.5, "ionisation_energy_eV": 7.58, "electron_affinity_eV": 5.81, "gap_at_face_eV": 1.65, "filled_surface_states_above_valence_top_eV": 0.12, "tensile_surface_stress_averaged_over_directions_N_per_m": 0.4, "outer_atoms_move_out_from_slab_middle_A": {"O": {"least": -0.08, "greatest": 0.23}}, "moment_within_spheres_of_topmost_atoms_μB": {"Co": 2.49}, "their_moment_within_spheres_in_the_crystal_μB": {"Co": 2.58}}, "ground_state": {"method": "r²SCAN+U", "program": "dft", "energy_above_hull_meV_per_atom": 0, "magnetic_order": "antiferromagnetic"}, "notes_on_the_results": {"notes": ["A calculation of the band edges in HSE06 failed.", "In the slab's middle, the orbitals that have a U started from the crystal's own filling. Near its faces they went on from a thinner slab's, which had started from that too. The free atoms were slightly shaken. Some or all of the outer Co ions ended in another filling than the crystal's. The outer ions' other fillings weren't searched, and one may lie lower."]}, "run_times": {"this_property": ["The learned potential PET-OMat, first guess at the structure, which DFT may not use (24 atoms): 9 s on 4 vCPUs (AMD EPYC).", "The learned potential PET-OMat, screening and relaxations of candidate slabs, 4 runs: from 2.1 min (at most 96 atoms, 1 face) to 8.2 min (at most 200 atoms, 5 faces) on 16 vCPUs (AMD EPYC), summing to 18 min.", "r²SCAN+U relaxation in a fixed cell, 11 runs (spin-polarised): from 45 s (24 atoms, 40 k-points, 6 steps) to 12 min (168 atoms, 4 k-points, cell with vacuum, 6 steps) on 16 vCPUs (AMD EPYC), summing to 42 min.", "r²SCAN+U single point, 15 runs (spin-polarised): from 14 s (24 atoms, 40 k-points) to 4.2 min (168 atoms, 4 k-points, cell with vacuum) on 16 vCPUs (AMD EPYC), summing to 21 min.", "r²SCAN+U single point with band energies, 4 runs (spin-polarised, cell with vacuum): from 3.5 min (72 atoms, 10 k-points, bands at 22 k-points) to 11 min (168 atoms, 4 k-points, bands at 14 k-points) on 16 vCPUs (AMD EPYC), summing to 23 min.", "r²SCAN+U single point with band energies (24 atoms, 30 k-points, bands at 1 k-point, spin-polarised): 24 s on 4 vCPUs (AMD EPYC).", "HSE06 single point with band energies (24 atoms, 30 k-points, bands at 2 k-points, spin-polarised): 2.9 min on 16 vCPUs (AMD EPYC).", "HSE06 single point, with its SCF unconverged (120 atoms, 4 k-points, spin-polarised, cell with vacuum): 70 min on 32 vCPUs (Intel Xeon).", "HSE06 single point, with its SCF unconverged (48 atoms, 6 k-points, spin-polarised, cell with vacuum): 8.8 min on 16 vCPUs (AMD EPYC).", "HSE06 single point, out of memory (120 atoms, 4 k-points, spin-polarised, cell with vacuum): 96 s on 16 vCPUs (AMD EPYC).", "HSE06 single point, 3 runs (48 atoms, 6 k-points, spin-polarised, cell with vacuum): 90 min to 5.2 h each on 16 vCPUs (AMD EPYC), summing to 11 h.", "Together these used 240 vCPU-hours.", "These runs were for 4 cuts of its faces together."]}}